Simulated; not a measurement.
{"material": "amorphous Y₀.₆Ga₀.₄O₁.₅ on Ge", "family": "amorphous insulators on silicon, germanium and other cubic channels", "design": {"channel": "Ge", "host": "Y", "guest": "Ga", "share": 0.4, "nitrogen": 0}, "what": "one cell of amorphous Y₀.₆Ga₀.₄O₁.₅", "formula": "Ga17Y25O63", "method": "Quenched from the melt with the learned potential PET-MAD, which also gave the vibrations, and relaxed with its cell in r²SCAN (our DFT code). The gap with vibrations is from one snapshot, so its difference from the gap at rest is noisy. A gap is at Γ. It passes over one filled level for every 20 anions, and up to as many empty ones that are spread over fewer than ten atoms. The optical permittivity is from r²SCAN in VASP.", "check_against_measurements": {"summary": "This method failed its check, against internal photoemission from one group on 12 channels and photoemission from seven groups on silicon. Between channels, a change in the insulator's conduction edge over the channel's valence edge was 0.68 eV off (root mean square), where 0.5 was allowed and predicting no change gives 0.70. A change of insulator was 0.69 eV off for electrons, against 0.64, and 0.87 for holes, against 0.92. Without silica, both were about twice as far off as predicting no change. Against internal photoemission, the conduction edges of insulators other than silica lay 0.5 eV too low on silicon, on average, and 0.5 eV too high on germanium. Barriers for holes were 0.7 eV too high on average, and Al₂O₃'s and HfO₂'s on silicon 0.9 to 2.3 eV too high. Nine of the alloy channels weren't compared, SiGe among them. The channel's gap, which the barrier for electrons subtracts, is unchecked, as are the density, the permittivity and the bonds.", "properties": {}}, "caveats": ["By our own rule, a cell is partly crystallised if its cations' strongest Bragg peak is over half a perfect crystal's. Glassy ones have 0.15 to 0.4 of it, and some lie between.", "The hybrid's gaps of these glasses can miss those of real films by about 2 eV either way. Silica's is 9.9 eV against a measured 8.9 (Afanas'ev and Stesmans, 2000)."], "quench_ps": 14.1, "partly_crystallised": false, "density_g_cm3": 5.128, "optical_permittivity_zz": 3.688, "gap_ev": {"r2scan": 3.68, "hse06": 4.733, "dielectric_dependent_pbe0": 5.669, "dielectric_dependent_pbe0_with_vibrations": 5.493}, "cations": {"Ga": {"anions_around": 4.412, "median_bond_angstrom": 1.864}, "Y": {"anions_around": 6.48, "median_bond_angstrom": 2.301}}, "largest_force_left_ev_angstrom": 0.023, "structure_from_learned_potential": {"lattice_angstrom": [[11.292, 0.0, 0.0], [0.0, 11.292, 0.0], [0.0, 0.0, 11.292]], "sites_fractional": [["O", 0.8411, 0.9142, 0.791], ["Y", 0.2267, 0.6057, 0.4357], ["O", 0.1063, 0.7316, 0.1176], ["O", 0.6486, 0.5469, 0.8595], ["O", 0.2083, 0.6134, 0.7335], ["O", 0.8434, 0.6763, 0.6514], ["Ga", 0.2715, 0.7596, 0.7787], ["Ga", 0.6483, 0.6704, 0.4254], ["Y", 0.7623, 0.4075, 0.9564], ["Ga", 0.1049, 0.0851, 0.273], ["Ga", 0.4239, 0.3916, 0.5839], ["Ga", 0.4441, 0.6436, 0.6005], ["Y", 0.0308, 0.9463, 0.7577], ["O", 0.1953, 0.02, 0.8556], ["O", 0.0824, 0.0417, 0.4286], ["O", 0.9295, 0.2804, 0.9348], ["Ga", 0.0754, 0.8197, 0.2502], ["O", 0.7, 0.3223, 0.3871], ["O", 0.7985, 0.8052, 0.0592], ["Y", 0.4111, 0.443, 0.2944], ["O", 0.7518, 0.0612, 0.1474], ["O", 0.4254, 0.2779, 0.4401], ["Y", 0.6065, 0.1956, 0.0857], ["Ga", 0.4869, 0.49, 0.8888], ["O", 0.1284, 0.7763, 0.3971], ["O", 0.7505, 0.3156, 0.1373], ["O", 0.6529, 0.8837, 0.6159], ["O", 0.4516, 0.9962, 0.7783], ["O", 0.2078, 0.4219, 0.3746], ["Y", 0.0071, 0.5944, 0.7299], ["Y", 0.575, 0.1985, 0.7716], ["Ga", 0.0095, 0.1659, 0.0241], ["O", 0.933, 0.4072, 0.318], ["Y", 0.4635, 0.9417, 0.9765], ["O", 0.0482, 0.5717, 0.5182], ["O", 0.5919, 0.0944, 0.3554], ["O", 0.1808, 0.8459, 0.6739], ["O", 0.7712, 0.5629, 0.0893], ["Ga", 0.7979, 0.8282, 0.6674], ["O", 0.2882, 0.4212, 0.1457], ["Y", 0.3444, 0.2808, 0.0127], ["O", 0.5498, 0.3372, 0.9447], ["Y", 0.9321, 0.2838, 0.7161], ["Y", 0.1138, 0.3649, 0.2158], ["O", 0.2214, 0.1948, 0.292], ["Y", 0.1397, 0.8915, 0.997], ["O", 0.1426, 0.2643, 0.0231], ["Ga", 0.6524, 0.9951, 0.4811], ["O", 0.4648, 0.5935, 0.0177], ["O", 0.7464, 0.3147, 0.7784], ["Ga", 0.9425, 0.0362, 0.5153], ["O", 0.963, 0.1016, 0.662], ["O", 0.6303, 0.8347, 0.3862], ["Y", 0.9396, 0.7232, 0.46], ["O", 0.9152, 0.5218, 0.8865], ["O", 0.3188, 0.6373, 0.2554], ["O", 0.6052, 0.6343, 0.5752], ["O", 0.3998, 0.5227, 0.4899], ["O", 0.3544, 0.9459, 0.34], ["O", 0.4284, 0.7526, 0.7228], ["Ga", 0.9673, 0.4297, 0.4775], ["O", 0.3798, 0.2148, 0.8221], ["O", 0.4772, 0.2911, 0.1927], ["O", 0.6268, 0.087, 0.9264], ["O", 0.5705, 0.5904, 0.3027], ["O", 0.4366, 0.5074, 0.7235], ["Y", 0.7463, 0.4759, 0.2647], ["Y", 0.4451, 0.7816, 0.296], ["Y", 0.7017, 0.4937, 0.6758], ["Y", 0.7782, 0.9679, 0.9549], ["O", 0.5512, 0.8381, 0.1317], ["O", 0.0226, 0.2844, 0.5245], ["Ga", 0.5901, 0.2385, 0.4743], ["Y", 0.7439, 0.8887, 0.2301], ["O", 0.2692, 0.0844, 0.5974], ["Ga", 0.5423, 0.8685, 0.7359], ["O", 0.1343, 0.9575, 0.1823], ["Ga", 0.0502, 0.3997, 0.9425], ["O", 0.9922, 0.1779, 0.1938], ["O", 0.9319, 0.8809, 0.5731], ["O", 0.0722, 0.5015, 0.0676], ["Ga", 0.2569, 0.4569, 0.7605], ["Y", 0.4092, 0.1234, 0.2855], ["O", 0.0917, 0.405, 0.7841], ["Y", 0.2061, 0.2437, 0.4934], ["O", 0.7968, 0.6155, 0.3946], ["O", 0.81, 0.0394, 0.4201], ["O", 0.6119, 0.8396, 0.8828], ["O", 0.8798, 0.445, 0.6191], ["O", 0.3664, 0.7478, 0.4887], ["O", 0.5755, 0.3456, 0.6134], ["Y", 0.9408, 0.6596, 0.0276], ["O", 0.3112, 0.4514, 0.9133], ["O", 0.0346, 0.7648, 0.8781], ["O", 0.9176, 0.8218, 0.2873], ["Y", 0.6323, 0.6887, 0.0116], ["Y", 0.2461, 0.9114, 0.5003], ["Ga", 0.3083, 0.0847, 0.7557], ["O", 0.2737, 0.3569, 0.6337], ["O", 0.4211, 0.0928, 0.0861], ["O", 0.3034, 0.7985, 0.9394], ["Y", 0.8122, 0.1958, 0.2864], ["O", 0.978, 0.0201, 0.9652], ["O", 0.6167, 0.1183, 0.5866], ["Y", 0.2706, 0.5968, 0.0664]]}, "structure_after_r2scan": {"lattice_angstrom": [[11.333, -0.172, 0.039], [-0.172, 11.222, -0.038], [0.039, -0.038, 11.246]], "sites_fractional": [["O", 0.8457, 0.904, 0.7953], ["Y", 0.2273, 0.6055, 0.4385], ["O", 0.1078, 0.7303, 0.1176], ["O", 0.6494, 0.5484, 0.8582], ["O", 0.2105, 0.6101, 0.7299], ["O", 0.8451, 0.6738, 0.651], ["Ga", 0.2703, 0.7597, 0.7772], ["Ga", 0.6473, 0.6732, 0.4259], ["Y", 0.7599, 0.4077, 0.9563], ["Ga", 0.1034, 0.0856, 0.2728], ["Ga", 0.4221, 0.3894, 0.5851], ["Ga", 0.445, 0.6435, 0.6025], ["Y", 0.0321, 0.9455, 0.7566], ["O", 0.1975, 0.0161, 0.8533], ["O", 0.0845, 0.0425, 0.4298], ["O", 0.9258, 0.277, 0.9373], ["Ga", 0.0788, 0.8195, 0.2505], ["O", 0.701, 0.3265, 0.3908], ["O", 0.8002, 0.8077, 0.0597], ["Y", 0.409, 0.4447, 0.2951], ["O", 0.7546, 0.0631, 0.1476], ["O", 0.424, 0.2773, 0.4402], ["Y", 0.6058, 0.1928, 0.0898], ["Ga", 0.4869, 0.4901, 0.8881], ["O", 0.1307, 0.7748, 0.3965], ["O", 0.7497, 0.3171, 0.1387], ["O", 0.6575, 0.8873, 0.6172], ["O", 0.4537, 0.9979, 0.7772], ["O", 0.2046, 0.4208, 0.3766], ["Y", 0.0094, 0.5954, 0.7303], ["Y", 0.5732, 0.1994, 0.7736], ["Ga", 0.0075, 0.1641, 0.0245], ["O", 0.9298, 0.408, 0.3149], ["Y", 0.4642, 0.9385, 0.9776], ["O", 0.0473, 0.571, 0.5165], ["O", 0.5919, 0.0983, 0.3533], ["O", 0.177, 0.8395, 0.6714], ["O", 0.7693, 0.5643, 0.0888], ["Ga", 0.7979, 0.8257, 0.6668], ["O", 0.2876, 0.4211, 0.1461], ["Y", 0.3453, 0.2801, 0.0148], ["O", 0.549, 0.338, 0.9461], ["Y", 0.9279, 0.2833, 0.7168], ["Y", 0.113, 0.3646, 0.2156], ["O", 0.2224, 0.1966, 0.2903], ["Y", 0.1407, 0.8913, 0.9961], ["O", 0.1412, 0.2643, 0.0206], ["Ga", 0.6532, 0.9979, 0.4795], ["O", 0.4649, 0.5946, 0.0174], ["O", 0.7448, 0.3154, 0.778], ["Ga", 0.943, 0.0404, 0.515], ["O", 0.9632, 0.1016, 0.6656], ["O", 0.6315, 0.8377, 0.3862], ["Y", 0.9416, 0.7226, 0.4606], ["O", 0.9147, 0.5207, 0.8859], ["O", 0.3187, 0.6374, 0.2566], ["O", 0.6058, 0.6359, 0.5768], ["O", 0.398, 0.5217, 0.4921], ["O", 0.355, 0.9452, 0.3388], ["O", 0.4275, 0.7549, 0.7233], ["Ga", 0.9657, 0.4269, 0.4752], ["O", 0.3804, 0.2158, 0.8232], ["O", 0.4768, 0.2936, 0.1926], ["O", 0.6281, 0.0883, 0.9275], ["O", 0.5697, 0.5908, 0.3027], ["O", 0.4351, 0.507, 0.7243], ["Y", 0.7427, 0.4779, 0.2646], ["Y", 0.4471, 0.7838, 0.2962], ["Y", 0.705, 0.4955, 0.6745], ["Y", 0.778, 0.9697, 0.9543], ["O", 0.5523, 0.8399, 0.1308], ["O", 0.0143, 0.2776, 0.5154], ["Ga", 0.5877, 0.2397, 0.4744], ["Y", 0.7511, 0.8911, 0.2317], ["O", 0.2693, 0.0833, 0.5968], ["Ga", 0.5446, 0.8714, 0.7354], ["O", 0.1359, 0.9593, 0.1814], ["Ga", 0.0501, 0.3965, 0.9427], ["O", 0.9928, 0.1778, 0.1955], ["O", 0.9293, 0.8831, 0.5703], ["O", 0.0723, 0.5007, 0.0669], ["Ga", 0.2563, 0.4543, 0.761], ["Y", 0.4069, 0.1252, 0.2865], ["O", 0.0895, 0.4041, 0.7834], ["Y", 0.2006, 0.2405, 0.493], ["O", 0.7943, 0.6196, 0.3943], ["O", 0.8112, 0.0435, 0.419], ["O", 0.6123, 0.841, 0.8821], ["O", 0.8807, 0.4422, 0.6184], ["O", 0.3695, 0.7495, 0.4903], ["O", 0.5727, 0.3465, 0.6146], ["Y", 0.9413, 0.6591, 0.0276], ["O", 0.31, 0.4499, 0.914], ["O", 0.0381, 0.761, 0.8772], ["O", 0.9213, 0.8225, 0.2881], ["Y", 0.6342, 0.6901, 0.0115], ["Y", 0.2482, 0.91, 0.4997], ["Ga", 0.311, 0.0837, 0.7545], ["O", 0.2709, 0.3518, 0.6346], ["O", 0.4194, 0.0909, 0.0862], ["O", 0.3026, 0.7974, 0.9392], ["Y", 0.8143, 0.2031, 0.2882], ["O", 0.9801, 0.0167, 0.964], ["O", 0.6141, 0.1189, 0.5857], ["Y", 0.2711, 0.5969, 0.0662]]}, "run_times": ["r²SCAN and HSE06 on the channel's crystal in our DFT code (8 atoms): 44 s on 16 vCPUs (Intel Xeon).", "melt, quench and vibrations of the glass with PET-MAD, 6 runs (105 atoms): 2,072 to 2,583 s each on 4 vCPUs (AMD EPYC).", "r²SCAN relaxation of the glass in our DFT code, 6 runs (105 atoms): 153 to 570 s each on 16 vCPUs (AMD EPYC, Intel Xeon).", "levels of the glass in our DFT code, once with HSE06 and twice with dielectric-dependent PBE0, 6 runs (105 atoms): 259 to 563 s each on 16 vCPUs (AMD EPYC, Intel Xeon).", "melt and quench of the insulator on the channel with PET-MAD, 10 runs (234 atoms): 1,064 to 2,291 s each on 16 vCPUs (AMD EPYC).", "r²SCAN relaxation of the stack in our DFT code, 10 runs (234 atoms): 254 to 407 s each on 16 vCPUs (AMD EPYC, Intel Xeon)."]}